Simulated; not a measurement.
{"series": "Responses to fields and strains: HfO2 with n Ca on cation sites and 2n Ta on cation sites, in a cell of 32 formula units, stress-free", "what_changes": "the number n", "about": "These values are gathered from the members' own records, and the series may have further members that aren't given here. A pair of members is compared in the methods that have both. The methods disagree on it if two put it in opposite orders, each by more than any stated margin, and it's otherwise too close to tell if one is within that margin. Signs are counted likewise. A percentage is null where the mean size is within the margin. Agreement between methods doesn't show that they're right.", "quantities": [{"quantity": "the polar phase's mean static permittivity", "methods_and_checks": ["DFT, for one domain at 0 K, from structures that the learned potential PET-MAD proposed. Each functional has its own relaxations. Against measurements, the static permittivity of stress-free cells in r²SCAN+rVV10 had errors of −31 to +145% (8 values) in HfO2 and its alloys and −11 to +27% (6 values) in ZrO2 and its alloys."], "members": [{"member": "n = 0 (Hf32O64)", "r²SCAN+rVV10": 20.9, "r²SCAN": 21.6, "PBEsol": 22.3, "LDA": 21.1, "HSE06": 20.8}, {"member": "n = 1 (Hf29Ta2CaO64)", "r²SCAN+rVV10": 21.5, "r²SCAN": 22.3, "PBEsol": 22.8, "LDA": 21.6, "HSE06": 21.4}, {"member": "n = 2 (Hf26Ta4Ca2O64)", "note": "Its own record lists a doubt. The polar phase's atoms moved further after its cell was relaxed, which leaves a stress of 0.6 GPa in r²SCAN+rVV10 and 0.5 GPa in r²SCAN.", "r²SCAN+rVV10": 22.7, "r²SCAN": 23.8, "PBEsol": 25.2, "LDA": 23.0, "HSE06": 23.6}], "agreement": {"margin": 0.2, "all methods": {"on_each_member's_sign": {"agree": 3, "disagree": 0}, "on_each_pair's_order": {"agree": 3, "disagree": 0}}, "r²SCAN against r²SCAN+rVV10": {"on_each_member's_sign": {"agree": 3, "disagree": 0}, "on_each_pair's_order": {"agree": 3, "disagree": 0}, "mean_difference": 0.867, "mean_absolute_difference_as_percent_of_the_mean_size": 4.0, "mean_absolute_difference_in_changes_between_members_as_percent_of_their_mean_size": 22.2}, "PBEsol against r²SCAN+rVV10": {"on_each_member's_sign": {"agree": 3, "disagree": 0}, "on_each_pair's_order": {"agree": 3, "disagree": 0}, "mean_difference": 1.73, "mean_absolute_difference_as_percent_of_the_mean_size": 8.0, "mean_absolute_difference_in_changes_between_members_as_percent_of_their_mean_size": 66.7}, "LDA against r²SCAN+rVV10": {"on_each_member's_sign": {"agree": 3, "disagree": 0}, "on_each_pair's_order": {"agree": 3, "disagree": 0}, "mean_difference": 0.2, "mean_absolute_difference_as_percent_of_the_mean_size": 0.9, "mean_absolute_difference_in_changes_between_members_as_percent_of_their_mean_size": 11.1}, "HSE06 against r²SCAN+rVV10": {"on_each_member's_sign": {"agree": 3, "disagree": 0}, "on_each_pair's_order": {"agree": 3, "disagree": 0}, "mean_difference": 0.233, "mean_absolute_difference_as_percent_of_the_mean_size": 1.7, "mean_absolute_difference_in_changes_between_members_as_percent_of_their_mean_size": 55.6}}}, {"quantity": "the polar phase's e33, in C/m²", "methods_and_checks": ["DFT, for one domain at 0 K, from structures that the learned potential PET-MAD proposed. Each functional has its own relaxations. Signs are for an axis along the polarisation, as counted from the fluorite structure. This quantity wasn't checked against measurements in HfO2 or ZrO2."], "members": [{"member": "n = 0 (Hf32O64)", "r²SCAN+rVV10": -1.4, "r²SCAN": -1.27, "PBEsol": -1.34, "LDA": -1.47, "HSE06": -1.3}, {"member": "n = 1 (Hf29Ta2CaO64)", "r²SCAN+rVV10": -1.37, "r²SCAN": -1.25, "PBEsol": -1.3, "LDA": -1.44, "HSE06": -1.27}, {"member": "n = 2 (Hf26Ta4Ca2O64)", "note": "Its own record lists a doubt. The polar phase's atoms moved further after its cell was relaxed, which leaves a stress of 0.6 GPa in r²SCAN+rVV10 and 0.5 GPa in r²SCAN.", "r²SCAN+rVV10": -1.57, "r²SCAN": -1.53, "PBEsol": -1.25, "LDA": -1.23, "HSE06": -1.27}], "agreement": {"margin": 0.015, "all methods": {"on_each_member's_sign": {"agree": 3, "disagree": 0}, "on_each_pair's_order": {"agree": 1, "disagree": 2}}, "r²SCAN against r²SCAN+rVV10": {"on_each_member's_sign": {"agree": 3, "disagree": 0}, "on_each_pair's_order": {"agree": 3, "disagree": 0}, "mean_difference": 0.0967, "mean_absolute_difference_as_percent_of_the_mean_size": 6.7, "mean_absolute_difference_in_changes_between_members_as_percent_of_their_mean_size": 45.0}, "PBEsol against r²SCAN+rVV10": {"on_each_member's_sign": {"agree": 3, "disagree": 0}, "on_each_pair's_order": {"agree": 1, "disagree": 2}, "mean_difference": 0.15, "mean_absolute_difference_as_percent_of_the_mean_size": 10.4, "mean_absolute_difference_in_changes_between_members_as_percent_of_their_mean_size": 130.0}, "LDA against r²SCAN+rVV10": {"on_each_member's_sign": {"agree": 3, "disagree": 0}, "on_each_pair's_order": {"agree": 1, "disagree": 2}, "mean_difference": 0.0667, "mean_absolute_difference_as_percent_of_the_mean_size": 11.1, "mean_absolute_difference_in_changes_between_members_as_percent_of_their_mean_size": 205.0}, "HSE06 against r²SCAN+rVV10": {"on_each_member's_sign": {"agree": 3, "disagree": 0}, "on_each_pair's_order": {"agree": 1, "disagree": 1, "too_close_to_tell": 1}, "mean_difference": 0.167, "mean_absolute_difference_as_percent_of_the_mean_size": 11.5, "mean_absolute_difference_in_changes_between_members_as_percent_of_their_mean_size": 100.0}}}, {"quantity": "the polar phase's d33 with its plane clamped, in pm/V", "methods_and_checks": ["DFT, for one domain at 0 K, from structures that the learned potential PET-MAD proposed. Each functional has its own relaxations. Signs are for an axis along the polarisation, as counted from the fluorite structure. This quantity wasn't checked against measurements in HfO2 or ZrO2."], "members": [{"member": "n = 0 (Hf32O64)", "r²SCAN+rVV10": -3.42, "r²SCAN": -3.1, "PBEsol": -3.42, "LDA": -3.64, "HSE06": -3.11}, {"member": "n = 1 (Hf29Ta2CaO64)", "r²SCAN+rVV10": -3.46, "r²SCAN": -3.14, "PBEsol": -3.43, "LDA": -3.67, "HSE06": -3.15}, {"member": "n = 2 (Hf26Ta4Ca2O64)", "note": "Its own record lists a doubt. The polar phase's atoms moved further after its cell was relaxed, which leaves a stress of 0.6 GPa in r²SCAN+rVV10 and 0.5 GPa in r²SCAN.", "r²SCAN+rVV10": -4.18, "r²SCAN": -4.09, "PBEsol": -3.33, "LDA": -3.08, "HSE06": -3.19}], "agreement": {"margin": 0.05, "all methods": {"on_each_member's_sign": {"agree": 3, "disagree": 0}, "on_each_pair's_order": {"agree": 0, "disagree": 2, "too_close_to_tell": 1}}, "r²SCAN against r²SCAN+rVV10": {"on_each_member's_sign": {"agree": 3, "disagree": 0}, "on_each_pair's_order": {"agree": 2, "disagree": 0, "too_close_to_tell": 1}, "mean_difference": 0.243, "mean_absolute_difference_as_percent_of_the_mean_size": 6.6, "mean_absolute_difference_in_changes_between_members_as_percent_of_their_mean_size": 30.3}, "PBEsol against r²SCAN+rVV10": {"on_each_member's_sign": {"agree": 3, "disagree": 0}, "on_each_pair's_order": {"agree": 0, "disagree": 2, "too_close_to_tell": 1}, "mean_difference": 0.293, "mean_absolute_difference_as_percent_of_the_mean_size": 8.0, "mean_absolute_difference_in_changes_between_members_as_percent_of_their_mean_size": 111.8}, "LDA against r²SCAN+rVV10": {"on_each_member's_sign": {"agree": 3, "disagree": 0}, "on_each_pair's_order": {"agree": 0, "disagree": 2, "too_close_to_tell": 1}, "mean_difference": 0.223, "mean_absolute_difference_as_percent_of_the_mean_size": 13.8, "mean_absolute_difference_in_changes_between_members_as_percent_of_their_mean_size": 173.7}, "HSE06 against r²SCAN+rVV10": {"on_each_member's_sign": {"agree": 3, "disagree": 0}, "on_each_pair's_order": {"agree": 1, "disagree": 0, "too_close_to_tell": 2}, "mean_difference": 0.537, "mean_absolute_difference_as_percent_of_the_mean_size": 14.6, "mean_absolute_difference_in_changes_between_members_as_percent_of_their_mean_size": 89.5}}}, {"quantity": "the tetragonal phase's mean static permittivity", "methods_and_checks": ["DFT, for one domain at 0 K, from structures that the learned potential PET-MAD proposed. Each functional has its own relaxations. Against measurements, the static permittivity of stress-free cells in r²SCAN+rVV10 had errors of −31 to +145% (8 values) in HfO2 and its alloys and −11 to +27% (6 values) in ZrO2 and its alloys."], "members": [{"member": "n = 0 (Hf32O64)", "r²SCAN+rVV10": 79.6, "r²SCAN": 122.1, "PBEsol": 85.4, "LDA": 56.2, "HSE06": 81.3}, {"member": "n = 1 (Hf29Ta2CaO64)", "note": "In every method the tetragonal cell has distorted with the cell's own period, and only 34 to 38% of the Hf and Zr that could have eight bonds keep them. That can halve its permittivity.", "r²SCAN+rVV10": 28.1, "r²SCAN": 28.9, "PBEsol": 30.1, "LDA": 28.6, "HSE06": 28.1}, {"member": "n = 2 (Hf26Ta4Ca2O64)", "note": "In every method the tetragonal cell has distorted with the cell's own period, and only 15 to 50% of the Hf and Zr that could have eight bonds keep them. That can halve its permittivity.", "r²SCAN+rVV10": 36.9, "r²SCAN": 43.0, "PBEsol": 34.2, "LDA": 35.5, "HSE06": 38.4}], "agreement": {"margin": 0.6, "all methods": {"on_each_member's_sign": {"agree": 3, "disagree": 0}, "on_each_pair's_order": {"agree": 3, "disagree": 0}}, "r²SCAN against r²SCAN+rVV10": {"on_each_member's_sign": {"agree": 3, "disagree": 0}, "on_each_pair's_order": {"agree": 3, "disagree": 0}, "mean_difference": 16.5, "mean_absolute_difference_as_percent_of_the_mean_size": 34.2, "mean_absolute_difference_in_changes_between_members_as_percent_of_their_mean_size": 81.0}, "PBEsol against r²SCAN+rVV10": {"on_each_member's_sign": {"agree": 3, "disagree": 0}, "on_each_pair's_order": {"agree": 3, "disagree": 0}, "mean_difference": 1.7, "mean_absolute_difference_as_percent_of_the_mean_size": 7.3, "mean_absolute_difference_in_changes_between_members_as_percent_of_their_mean_size": 16.5}, "LDA against r²SCAN+rVV10": {"on_each_member's_sign": {"agree": 3, "disagree": 0}, "on_each_pair's_order": {"agree": 3, "disagree": 0}, "mean_difference": -8.1, "mean_absolute_difference_as_percent_of_the_mean_size": 17.5, "mean_absolute_difference_in_changes_between_members_as_percent_of_their_mean_size": 46.4}, "HSE06 against r²SCAN+rVV10": {"on_each_member's_sign": {"agree": 3, "disagree": 0}, "on_each_pair's_order": {"agree": 3, "disagree": 0}, "mean_difference": 1.07, "mean_absolute_difference_as_percent_of_the_mean_size": 2.2, "mean_absolute_difference_in_changes_between_members_as_percent_of_their_mean_size": 3.3}}}, {"quantity": "the monoclinic phase's mean static permittivity", "methods_and_checks": ["DFT, for one domain at 0 K, from structures that the learned potential PET-MAD proposed. Each functional has its own relaxations. Against measurements, the static permittivity of stress-free cells in r²SCAN+rVV10 had errors of −31 to +145% (8 values) in HfO2 and its alloys and −11 to +27% (6 values) in ZrO2 and its alloys."], "members": [{"member": "n = 0 (Hf32O64)", "r²SCAN+rVV10": 17.3, "r²SCAN": 17.6, "PBEsol": 18.2, "LDA": 17.5, "HSE06": 17.0}, {"member": "n = 1 (Hf29Ta2CaO64)", "r²SCAN+rVV10": 17.8, "r²SCAN": 18.2, "PBEsol": 18.8, "LDA": 17.9, "HSE06": 17.5}, {"member": "n = 2 (Hf26Ta4Ca2O64)", "r²SCAN+rVV10": 18.1, "r²SCAN": 18.5, "PBEsol": 19.1, "LDA": 18.1, "HSE06": 17.9}], "agreement": {"margin": 0.2, "all methods": {"on_each_member's_sign": {"agree": 3, "disagree": 0}, "on_each_pair's_order": {"agree": 2, "disagree": 0, "too_close_to_tell": 1}}, "r²SCAN against r²SCAN+rVV10": {"on_each_member's_sign": {"agree": 3, "disagree": 0}, "on_each_pair's_order": {"agree": 3, "disagree": 0}, "mean_difference": 0.367, "mean_absolute_difference_as_percent_of_the_mean_size": 2.1, "mean_absolute_difference_in_changes_between_members_as_percent_of_their_mean_size": 12.5}, "PBEsol against r²SCAN+rVV10": {"on_each_member's_sign": {"agree": 3, "disagree": 0}, "on_each_pair's_order": {"agree": 3, "disagree": 0}, "mean_difference": 0.967, "mean_absolute_difference_as_percent_of_the_mean_size": 5.5, "mean_absolute_difference_in_changes_between_members_as_percent_of_their_mean_size": 12.5}, "LDA against r²SCAN+rVV10": {"on_each_member's_sign": {"agree": 3, "disagree": 0}, "on_each_pair's_order": {"agree": 2, "disagree": 0, "too_close_to_tell": 1}, "mean_difference": 0.1, "mean_absolute_difference_as_percent_of_the_mean_size": 0.6, "mean_absolute_difference_in_changes_between_members_as_percent_of_their_mean_size": 25.0}, "HSE06 against r²SCAN+rVV10": {"on_each_member's_sign": {"agree": 3, "disagree": 0}, "on_each_pair's_order": {"agree": 3, "disagree": 0}, "mean_difference": -0.267, "mean_absolute_difference_as_percent_of_the_mean_size": 1.5, "mean_absolute_difference_in_changes_between_members_as_percent_of_their_mean_size": 12.5}}}]}